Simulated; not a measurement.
{"formula": "Zr4Pt", "space_group": "I4/mmm", "property": "relaxed structure and formation energy", "method": {"name": "r²SCAN", "program": "dft", "known_error": "On alloys and other crystals with few anions or none in our tests, it missed measured formation enthalpies by 0.05 eV per atom and volumes by 1.5% on average. Its competing phases and elements may have used any of our builds. Put on one zero, their energies agreed within 0.13 meV per atom in nine of ten, but about one magnetic run in fifty ended in another state."}, "notes": ["A learned potential took the relaxation's first steps, and DFT finished it. No distortion of lower symmetry was looked for, except any that an order of spins or orbitals brings, so the crystal may be unstable against one.", "The values with spin–orbit coupling rest on a further run, with no atom moved. All the others leave it out.", "The hull is built from a list of measured and predicted phases of these elements, in the same method. Most of those were relaxed by a learned potential and then loosely by DFT, which in a few left the potential's cell as it was.", "In our tests the cohesive energies of 22 transition metals missed by 0.4 eV per atom on average, and a compound carries its elements' errors in proportion.", "The states at the Fermi level are averaged over about 0.1 eV.", "A label such as Zr1 counts that element's sites, in the structure's order.", "The formation energy is relative to ω-Zr (lower in r²SCAN than its usual form) and fcc Pt."], "structure": {"cell": {"a": 3.341, "c": 19.04}, "sites": [["Zr", "4e", 0, 0, 0.1941], ["Zr", "4e", 0, 0, 0.4136], ["Pt", "2a", 0, 0, 0]], "relaxed_in": "r²SCAN", "before_relaxation": {"source": "a guess, made by putting other elements into another crystal's structure, and relaxing or resizing it with learned potentials", "space_group": "I4/mmm", "cell": {"a": 3.394, "c": 18.522}, "sites": [["Zr", "4e", 0, 0, 0.1934], ["Zr", "4e", 0, 0, 0.4129], ["Pt", "2a", 0, 0, 0]]}}, "values": {"formation_energy_eV_per_atom": -0.433, "energy_above_hull_meV_per_atom": 71, "cohesive_energy_eV_per_atom": 6.12, "band_gap_eV": 0.0, "states_at_fermi_level_per_eV_per_atom": 0.96, "unenhanced_sommerfeld_coefficient_mJ_per_K2_per_mol_of_atoms": 2.26, "density_g_per_cm3": 8.75, "volume_Å3_per_atom": 21.26, "magnetic_order": "none", "formation_energy_with_spin_orbit_eV_per_atom": -0.427, "band_gap_with_spin_orbit_eV": 0.0, "states_at_fermi_level_with_spin_orbit_per_eV_per_atom": 0.95, "dimensions_of_bonding": 3, "is_polar": false, "nearest_neighbours_Å": {"Zr–Pt": 2.88, "Zr–Zr": 3.13}, "neighbours": {"Zr1": "12 Zr (4 at 3.13, 4 at 3.18 and 4 at 3.34 Å)", "Zr2": "4 Pt at 2.88 Å and 9 Zr (4 at 3.13, 1 at 3.29 and 4 at 3.34 Å)", "Pt": "8 Zr at 2.88 Å and 4 Pt at 3.34 Å"}, "lowest_mixture_of_other_formulas": [{"formula": "Zr3Pt", "space_group": "I-42m", "share_of_atoms": 0.8, "formation_energy_eV_per_atom": -0.63, "structure_is_from": "our own calculations"}, {"formula": "Zr", "share_of_atoms": 0.2}], "energy_above_that_mixture_meV_per_atom": 71}, "notes_on_the_results": {"notes": ["Another structure of this formula, one from Alexandria in space group I4/m, lies 6 meV per atom below the crystal. That structure has a formation energy of −0.438 eV per atom and 21.1 Å³ per atom, and is listed with 5 atoms in its primitive cell. On its own mesh of k-points, that structure's gap is zero in r²SCAN.", "The relaxed crystal is itself among the listed phases, one built by analogy with a form of Zr₄Pd.", "No lower state came from starting with parallel or opposed spins."]}, "run_times": {"relaxation_and_ground_state": ["The learned potential PET-MAD, first guess at the structure, which DFT may not use (5 atoms): 8 s on 4 vCPUs (AMD EPYC).", "r²SCAN single point, 17 runs: from 8 s (5 atoms, 288 k-points, light settings) to 45 s (10 atoms, 144 k-points, spin-polarised, light settings) on 4 vCPUs (Intel Xeon), summing to 5.7 min.", "r²SCAN single point (10 atoms, 196 k-points, spin-polarised, light settings): 7 s on 16 vCPUs (AMD EPYC).", "r²SCAN relaxation (5 atoms, 400 k-points, 6 steps): 20 s on 4 vCPUs (Intel Xeon).", "r²SCAN single point with band energies (5 atoms, 400 k-points, bands at 198 k-points): 18 s on 4 vCPUs (Intel Xeon).", "r²SCAN single point with density of states (5 atoms, 243 k-points, 1,944-point k-mesh for the density of states): 18 s on 4 vCPUs (Intel Xeon).", "r²SCAN+SOC single point with density of states (5 atoms, 243 k-points, 1,944-point k-mesh for the density of states): 7 s on 16 vCPUs (AMD EPYC).", "Together these used 31 vCPU-minutes."]}}